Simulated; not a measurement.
{"fragment": "chain-C6", "formula": "C6", "abbreviations": {"chain-C6": "a chain of bare carbon atoms, C6"}, "face": "CsCl-type RuSi(110)", "about": "Part of a survey of atoms and small clusters of C, B, Si and P, some with N or O, which a precursor or co-reactant might leave in the thermal atomic layer deposition of RuSi on itself. The slab was cut from the crystal at rev-vdW-DF2's lattice (a = 2.931 Å), and is 6.3 Å thick, with its lowest 50% of atoms held and Ru and Si outermost. In rev-vdW-DF2 it had the lowest surface energy of 8 endings of 5 low-index faces that aren't polar, each in its smallest cell, at chemical potentials midway between those of the film's equilibria with its two neighbouring solids. In rev-vdW-DF2's tests of this slab with Cl, CO and an adatom, a finer k-mesh than the energies' moved an energy of adsorption by up to 0.03 eV (1.5%), a wider cell (where the site was the same) by 0.02 eV (1.1%), and more held layers by 0.04 eV (2.2%), where the percentages are of those energies' mean size. The film is taken to be this form of the crystal, though it may grow in another, or be amorphous.", "method": "Plane-wave PAW DFT. rev-vdW-DF2 made the structures and vibrations, from starts that learned potentials proposed, and r²SCAN+rVV10, optB88-vdW and RPBE are single points on those structures. optB88-vdW is close kin to rev-vdW-DF2, so their agreement shows little, and RPBE has no dispersion, so it binds large fragments too weakly. A star marks what is adsorbed. Each fragment is alone in its cell on a clean face, where a film that grows is crowded and rough. Energies are electronic, with no zero-point energy unless they say so. The slab is Ru32Si32, with its lowest 32 atoms held, in a cell of 0.97 nm² by 22.5 Å, with a dipole correction. Its k-mesh is 2×2 shifted for structures and 3×3 for energies, which are extrapolated from a Gaussian smearing of 0.2 eV. Each energy had a search for lower electronic states. rev-vdW-DF2's also tested for a magnet, and the other methods have spin only where it found one. Free molecules and solids were relaxed in rev-vdW-DF2 too, in cells and meshes of their own, and each method has one cutoff for them and the slab. Atoms count as bonded within 1.22 times the sum of their covalent radii plus 0.1 Å, and hollows of different stacking aren't told apart. Wavenumbers are with the slab held still, so by the reduced mass the stretch of a bond to one of its atoms is too low, by up to about half where that atom is much the lighter.", "search": "The learned potential PET-MAD relaxed 112 starts, which were made by docking it at random sites. It then tried 96 changes to the lowest. Another learned potential relaxed 144 more starts. DFT relaxed 5 of the proposed structures.", "known_errors": ["Against 9 binding energies of H, O and small molecules on Ru, Rh and Ir, derived from measurements, the mean absolute error was 0.33 eV (29% of the mean size) in rev-vdW-DF2, 0.49 (43%) in r²SCAN+rVV10, 0.33 (29%) in optB88-vdW and 0.29 (25%) in RPBE. In rev-vdW-DF2, all of them were too strong. RPBE's error is mostly that of NH₃ and two alkanes, which it binds too weakly or not at all. In rev-vdW-DF2, 7 differences between them of over 0.2 eV (0.61 on average) were 25% off, and 100% had the right sign. So rev-vdW-DF2 missed our pass mark (0.2 eV and 25%, with differences under 50% off and 85% right in sign). Trends between faces are barely tested. No measured case had a halogen, a precursor or a large ligand, or was on Mo or a compound.", "No measured case had B, Si, P, a bare cluster or a C–C scission, and the error in an energy of formation grows with each atom.", "A random 75 early fragments were searched again, about three times as hard and from another seed. In rev-vdW-DF2 that found a state over 0.1 eV lower (3% of a mean formation energy) in 6 of them, by at most 0.8 eV. The larger ones among them had had about 50 to 65 starts on PET-MAD, where later ones have 112."], "first_starts_that_became_something_else_on_PET-MAD": {"ring-C6*": 4, "cyclo[C(C)CCCC]*": 2}, "formation_energy_eV": {"reaction": "6 CH4(g) → chain-C6* + 12 H2(g)", "rev-vdW-DF2": 11.76, "r²SCAN+rVV10": 13.04, "optB88-vdW": 11.72, "RPBE": 13.62, "range": "1.90 eV, 15% of their mean size (1.32 eV without RPBE)", "signs": "agree"}, "formation_energy_per_atom_eV": {"rev-vdW-DF2": 1.96, "r²SCAN+rVV10": 2.17, "optB88-vdW": 1.95, "RPBE": 2.27}, "in_rev-vdW-DF2": {"bonded": "C to 2 Ru and 1 Si (×2); C to 1 Ru (×2)", "bonds_to_the_slab_Å": {"C1–Si(s)": [1.88], "C1–Ru(s)": [2.16, 2.19], "C2–Ru(s)": [2.29], "C5–Ru(s)": [2.29], "C6–Si(s)": [1.88], "C6–Ru(s)": [2.16, 2.19]}, "own_bonds_Å": {"C1–C2": 1.35, "C2–C3": 1.3, "C3–C4": 1.3, "C4–C5": 1.3, "C5–C6": 1.35}, "bader_charge_e": -2.16, "bader_charges_e": {"C1": -0.84, "C2": -0.22, "C3": -0.02, "C4": -0.02, "C5": -0.22, "C6": -0.84}, "work_function_eV": {"clean": 5.14, "with_it": 5.32}, "d_band_centre_of_the_bonded_atoms_when_clean_eV": -1.33, "largest_move_of_a_slab_atom_Å": 0.28, "wavenumbers_cm-1": "135 197 239 266 308 333 351 376 403 434 451 505 509 809 1132 1467 1779 1820", "poses_and_their_eV_above_it_on_the_structures_mesh": [["C to 2 Ru and 1 Si (×2); C to 1 Ru (×2)", 0.0], ["C to 2 Ru and 1 Si (×2); C to 2 Ru (×2)", 0.1], ["C to 2 Ru and 1 Si (×2); C to 1 Ru", 0.11], ["C to 2 Ru and 1 Si (×2); C to 1 Ru (×4)", 0.16], ["C to 2 Ru and 1 Si (×2); C to 1 Ru (×2)", 0.17]], "structure_Å": "C1 0.00 0.00 1.21; C2 -0.41 -1.02 1.99; C3 -1.05 -1.97 2.60; C4 -1.80 -3.03 2.60; C5 -2.48 -3.96 1.99; C6 -3.31 -4.68 1.21; Si(s) -1.14 0.94 0.05; Ru(s) 0.00 -1.71 -0.16; Ru(s) 1.64 0.65 -0.04; Ru(s) -1.70 -4.11 -0.16; Si(s) -4.57 -3.91 0.05; Ru(s) -3.38 -6.44 -0.04"}, "run_times": ["a search for a fragment's poses with the learned potential PET-MAD (70 atoms): 269 s on 16 vCPUs (AMD EPYC).", "relaxations with a learned potential, and not DFT (70 atoms): 16 s on one shared H100.", "rev-vdW-DF2 relaxation of a slab, 6 runs (64 to 70 atoms): 22 to 69 s each on 16 vCPUs (AMD EPYC).", "rev-vdW-DF2 single point on a slab, with a search for lower electronic states, 3 runs (64 to 70 atoms): 13 to 197 s each on 16 vCPUs (AMD EPYC).", "r²SCAN+rVV10 single point on a slab, with a search for lower electronic states, 2 runs (64 to 70 atoms): 57 to 82 s each on 16 vCPUs (AMD EPYC).", "optB88-vdW single point on a slab, with a search for lower electronic states, 2 runs (64 to 70 atoms): 25 to 46 s each on 16 vCPUs (AMD EPYC).", "RPBE single point on a slab, with a search for lower electronic states, 2 runs (64 to 70 atoms): 15 to 29 s each on 16 vCPUs (AMD EPYC).", "rev-vdW-DF2 force constants of an adsorbate by finite differences in the DFT code (70 atoms): 1,038 s on 16 vCPUs (Intel Xeon)."]}